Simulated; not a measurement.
{"formula": "Tl2NdPmSe4", "space_group": "P2/m", "property": "band gap", "method": {"name": "HSE06, without phonons or spin–orbit coupling, but for the values that name the coupling", "program": "our DFT code", "known_error": "In our tests on six semiconductors with 4f electrons in the core, HSE06's gap was narrower than the measured one, mostly an edge of absorption, by 0.35 eV on average and by up to 0.6."}, "notes": ["Real 4f levels can lie within the gap, and absorb light below it.", "Coordinates of k are in the reciprocal axes of the conventional cell.", "The remaining notes are on the crystal's structure and ground state.", "Nd and Pm are calculated as trivalent, with their 4f electrons held in the core, so those moments and levels are left out. Their PAW files are pslibrary's, regenerated with an added f projector that was set by agreement with VASP.", "The ground state's values with spin–orbit coupling are our DFT code's without it, plus the changes that VASP finds in r²SCAN, since our DFT code can't add it with our PAW files that hold 4f electrons in the core."], "values": {"band_gap_eV": 1.63, "gap_type": "indirect", "valence_top_at": "zone-boundary point k = (0, 0, 0.5)", "conduction_bottom_at": "zone-boundary point k = (0.5, 0.5, −0.5)", "least_direct_gap_eV": 1.75, "least_direct_gap_at": "zone-boundary point k = (0, 0, 0.5)", "band_gap_with_spin_orbit_eV": 1.6, "least_direct_gap_with_spin_orbit_eV": 1.71}, "structure": {"cell": {"a": 7.381, "b": 4.261, "c": 8.054, "beta": 107.78}, "sites": [["Tl", "1a", 0, 0, 0], ["Tl", "1e", 0.5, 0.5, 0], ["Nd", "1f", 0, 0.5, 0.5], ["Pm", "1g", 0.5, 0, 0.5], ["Se", "2m", 0.2393, 0, 0.7132], ["Se", "2n", 0.2641, 0.5, 0.2876]], "relaxed_in": "r²SCAN+rVV10", "starting_structure": "a calculated one from the Alexandria database"}, "ground_state": {"method": "r²SCAN+rVV10", "program": "our DFT code", "energy_above_hull_meV_per_atom": 0, "band_gap_eV": 1.32, "band_gap_with_spin_orbit_eV": 1.28, "magnetic_order_without_4f_moments": "none"}, "notes_on_the_results": {"notes": ["The gap with spin–orbit coupling is HSE06's, less the 0.03 eV that the coupling takes from the gap in VASP's r²SCAN on this structure. That is only an estimate. The least direct gap with it is estimated in the same way. The coupling can't be added in our DFT code, since our PAW files with 4f electrons in the core are only scalar-relativistic."]}, "run_times": {"this_property": ["Our DFT code, HSE06 single point with band energies (8 atoms, 72 k-points, bands at 4 k-points): 3.3 min on 16 vCPUs (Intel Xeon)."]}}